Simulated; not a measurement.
{"formula": "Ba8RhAg2Au", "space_group": "P2/m", "property": "Mössbauer parameters", "of": {"nucleus": "197Au"}, "method": {"name": "r²SCAN", "program": "dft", "known_error": "Those of linear gold(I) were 11 to 38% too small, and those of square-planar gold(III) up to 1.9 mm/s off, most of all where the measured one is near zero."}, "notes": ["Spin–orbit coupling is left out, which can move the gradients at and beside Au. In our tests it moved some heavy elements' by next to nothing, and Bi's in Bi₂Se₃ by over half.", "Where the asymmetry is near 1, the signs and Vzz's axis say little.", "The line was fitted to shifts from −1.47 to +2.45 mm/s, so one outside that range may be further off."], "values": {"sites": {"Au": {"isomer_shift_mm_per_s": null, "quadrupole_splitting_mm_per_s": 0.89, "Vzz_1e21_V_per_m2": 7.45, "asymmetry": 0.88, "Vzz_axis": "along b"}}}, "structure": {"cell": {"a": 7.704, "b": 9.608, "c": 7.83, "beta": 89.89}, "sites": [["Ba", "2m", 0.2602, 0, 0.704], ["Ba", "2n", 0.2795, 0.5, 0.6859], ["Ba", "4o", 0.2081, 0.2354, 0.1755], ["Rh", "1a", 0, 0, 0], ["Ag", "2l", 0.5, 0.2423, 0.5], ["Au", "1b", 0, 0.5, 0]], "relaxed_in": "r²SCAN", "starting_structure": "a calculated one from the Alexandria database"}, "ground_state": {"method": "r²SCAN", "program": "dft", "energy_above_hull_meV_per_atom": 26, "magnetic_order": "none"}, "notes_on_the_results": {"notes": ["The parameters are for atoms at rest. Velocities are for the γ ray of 77.3 keV. The splitting has the sign of eQVzz, for the ground level's tabulated quadrupole moment Q of +547 mb (Stone, IAEA, INDC(NDS)-0833, 2021).", "At Au the isomer shift comes out as +8.58 mm/s.", "By Löwdin's projections in the DFT code, Au's d orbitals hold 9.70 electrons, and dxy + dx²−y² − (dxz + dyz)/2 − dz² is 0.00, with z along the axis of Vzz. These counts move charge from anions to cations, so they compare only between sites with like neighbours, and to about 0.03 electron. A positive imbalance makes Vzz more positive, but uneven p orbitals, which aren't counted, often outweigh it.", "The isomer shift is against a source in Pt, from the density at the nucleus by a straight line that is fitted to the measured shifts of 12 sites. It misses those by nearly a fifth of their range, so the shift isn't given as a value."]}, "run_times": {"this_property": ["r²SCAN single point with electric field gradients (12 atoms, 336 k-points): 2.1 min on 4 vCPUs (Intel Xeon).", "r²SCAN single point with electric field gradients on a coarser k-mesh as a check (12 atoms, 150 k-points): 59 s on 4 vCPUs (Intel Xeon).", "r²SCAN single point (12 atoms, 150 k-points): 26 s on 16 vCPUs (AMD EPYC).", "Together these used 19 vCPU-minutes."]}}